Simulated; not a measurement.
{"formula": "K3Ac3NpS8", "space_group": "R-3m", "property": "band gap", "method": {"name": "HSE06, without phonons or spin–orbit coupling", "program": "dft", "known_error": "We have no test on such magnets, and in our tests on four magnetic dioxides of actinides HSE06 missed the measured gap by 0.3 eV on average."}, "notes": ["Whether the gap is direct is judged in the zone of the magnetic cell, which is twice as large as the crystal's primitive cell and folds its bands.", "Spin–orbit coupling, which is left out, splits a partly filled f shell, and may change this gap markedly.", "The remaining notes are on the crystal's structure and ground state.", "A partly filled 5f shell has several states in r²SCAN, and a calculation can end in one that is up to 0.1 eV per atom above the lowest, with another gap and another ranking of the magnetic orders.", "The ground state's moments on neptunium are the spins alone, without the orbital moments that spin–orbit coupling brings. The real moments on neptunium, and their order, may be quite different, or they may vanish.", "r²SCAN puts the filled 5f levels of neptunium too high and the empty ones too low, so the real gap may be much wider than r²SCAN's.", "r²SCAN+rVV10 can choose the wrong magnetic order, or give one to a crystal that really has none."], "caution": "The crystal's structure or ground state is in some doubt; see the notes after the results.", "values": {"band_gap_eV": 2.94, "gap_type": "indirect", "least_direct_gap_eV": 3.04, "band_gap_with_spin_orbit_eV": null}, "structure": {"cell": {"a": 8.678, "c": 21.898}, "sites": [["K", "9d", 0.5, 0, 0.5], ["Ac", "9e", 0.5, 0, 0], ["Np", "3a", 0, 0, 0], ["S", "6c", 0, 0, 0.2602], ["S", "18h", 0.153, 0.847, 0.0674]], "relaxed_in": "r²SCAN+rVV10", "starting_structure": "a calculated one from the Alexandria database"}, "ground_state": {"method": "r²SCAN+rVV10", "program": "dft", "energy_above_hull_meV_per_atom": 51, "band_gap_eV": 1.49, "band_gap_with_spin_orbit_eV": 1.32, "magnetic_order": "antiferromagnetic", "kind_of_order_is_decided_in_this_method": false}, "notes_on_the_results": {"notes": ["HSE06 with spin–orbit coupling isn't set up here for magnets. The change that the coupling makes in r²SCAN+rVV10 would leave a gap of 2.77 eV, but what it does to this partly filled shell there needn't hold in HSE06.", "The remaining notes are on the crystal's structure and ground state.", "The magnetic order is undecided, since the states that were compared may fill their orbitals differently.", "The ground state's band edges weren't searched for again with spin–orbit coupling, so its gap with that may be too wide."]}, "run_times": {"this_property": ["HSE06 single point with band energies, 2 runs (30 atoms, 4 k-points, bands at 3 k-points, spin-polarised): 10 to 15 min each on 32 vCPUs (Intel Xeon).", "PBEsol+U single point, 2 runs (30 atoms, 3 k-points, spin-polarised): 62 s to 2.6 min each on 4 vCPUs (Intel Xeon).", "PBEsol+U search for the lowest filling of the orbitals (30 atoms, 3 k-points, spin-polarised, light settings): 3.3 min on 4 vCPUs (Intel Xeon).", "Together these used 14 vCPU-hours."]}}